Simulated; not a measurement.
{"formula": "BiNbO4", "space_group": "C2/c", "property": "effective masses", "method": {"name": "r²SCAN without spin–orbit coupling or phonons, as the bare bands' conductivity masses, averaged over each edge's carriers at 300 K", "program": "The DFT code and BoltzTraP2 26.3.1", "known_error": "Without spin–orbit coupling, masses in compounds of Tl, Pb, Bi, Po or At can be far off, and in our tests on two lead chalcogenides were about four times the measured ones or more."}, "notes": ["A carrier's mass is the harmonic mean over directions.", "The distance to the next band is the least at one k-point, among the states within 0.1 eV of the edge.", "Spin–orbit coupling on its heavy atoms can change the masses markedly.", "Coordinates of k are in the reciprocal axes of the conventional cell.", "The remaining notes are on the crystal's structure and ground state.", "With spin–orbit coupling a gap in r²SCAN is usually too narrow, so it needn't be nearer the real one than the gap without."], "caution": "The crystal's structure or ground state is in some doubt; see the notes after the results.", "values": {"electron_mass_mₑ": 1.4, "electron_masses_by_direction_mₑ": {"along c": 0.61, "normal to the bc plane": 2.3, "along b": 14}, "electron_density_of_states_mass_mₑ": 3.1, "effective_density_of_conduction_states_at_300_K_per_cm3": 1.4e+20, "conduction_bottom_at": "near k = (0.47, 0.03, −0.48)", "distance_to_the_next_conduction_band_eV": 0.39, "hole_mass_mₑ": 0.89, "hole_masses_by_direction_mₑ": {"at 5° from c": 0.55, "at 5° from the normal to the bc plane": 0.74, "along b": 5.0}, "hole_density_of_states_mass_mₑ": 2.0, "effective_density_of_valence_states_at_300_K_per_cm3": 7.2e+19, "valence_top_at": "near k = (0.66, 0, −0.43)", "distance_to_the_next_valence_band_eV": 0.24}, "structure": {"cell": {"a": 7.176, "b": 11.265, "c": 5.112, "beta": 130.09}, "sites": [["Bi", "4e", 0, 0.134, 0.25], ["Nb", "4e", 0, 0.6002, 0.25], ["O", "8f", 0.1527, 0.2927, 0.6609], ["O", "8f", 0.2323, 0.4678, 0.1996]], "relaxed_in": "r²SCAN", "starting_structure": "a calculated one from the Alexandria database"}, "ground_state": {"method": "r²SCAN", "program": "dft", "energy_above_hull_meV_per_atom": 18, "magnetic_order": "none"}, "notes_on_the_results": {"notes": ["The remaining notes are on the crystal's structure and ground state.", "The crystal lies 18 meV per atom above another structure of this formula, a measured one (COD 1532718) in space group Pnna.", "Without spin–orbit coupling, a wide gap in r²SCAN of an oxide of Bi is typically within about 10% of the measured edge of absorption."]}, "run_times": {"this_property": ["r²SCAN single point with band energies, 5 runs (12 atoms, 60 k-points): from 8 s (bands at 110 k-points) to 12 s (bands at 320 k-points) on 16 vCPUs (AMD EPYC), summing to 52 s.", "r²SCAN single point with band energies (12 atoms, 60 k-points, bands at 2 k-points): 7 s on 4 vCPUs (AMD EPYC).", "BoltzTraP2, band interpolation and Boltzmann transport (12 atoms, 4 bands, 604 irreducible k-points): 13 s on 4 vCPUs (AMD EPYC).", "Together these used 15 vCPU-minutes."]}}